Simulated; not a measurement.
{"formula": "K2GdF5", "space_group": "Pnma", "property": "electric field gradients and quadrupole couplings", "method": {"name": "r²SCAN", "program": "dft", "known_error": "In our tests on 74 crystals, none a known magnet or with a U, 83 quadrupole couplings lay typically 10% from the measured ones, but small ones can be far off, and in four salts with nearly degenerate d orbitals Fe's Mössbauer splittings were mostly 1.6 to 3 times too large."}, "notes": ["The gradients are for atoms at rest. Vzz is the tensor's principal value of largest size. A coupling is the size of eQVzz/h, for the isotope's tabulated quadrupole moment Q (Stone, IAEA, INDC(NDS)-0833, 2021). A site's number counts its element's sites in the structure's order.", "Spin–orbit coupling is left out, which can move the gradients at and beside Gd. In our tests it moved some heavy elements' by next to nothing, and Bi's in Bi₂Se₃ by over half.", "The gradient at Gd is less sure than the known error says: in our tests on three metals, Gd's was 0.4 to 1.6 times the measured one.", "The gradients are those of the magnetic state, whose order, uneven filling of the orbitals or slight distortion can give a site a gradient or an asymmetry that the structure's symmetry forbids. Where it makes a site's atoms differ, the largest is given. An NQR line leaves out the hyperfine field of that order, which would split it.", "The remaining notes are on the crystal's structure and ground state.", "The gap of a halide in r²SCAN is typically 25 to 35% too narrow, by our tests.", "r²SCAN can choose the wrong magnetic order, or give one to a crystal that really has none."], "caution": "Some of these results are doubtful; see the notes after them.", "values": {"sites": {"K": {"Vzz_1e21_V_per_m2": 1.3, "asymmetry": 0.96, "Vzz_axis": "at 77° to its shortest bond (to F)", "isotope": "39K", "quadrupole_coupling_size_MHz": 1.89, "highest_NQR_line_MHz": 1.08}, "Gd": {"Vzz_1e21_V_per_m2": -10.7, "asymmetry": 0.49, "isotope": "155Gd", "quadrupole_coupling_size_MHz": 329, "highest_NQR_line_MHz": 171}, "F1": {"Vzz_1e21_V_per_m2": 2.05, "asymmetry": 0.07}, "F2": {"Vzz_1e21_V_per_m2": 0.94, "asymmetry": 0.01}, "F3": {"Vzz_1e21_V_per_m2": -2.01, "asymmetry": 0.76}, "F4": {"Vzz_1e21_V_per_m2": 1.85, "asymmetry": 0.74}}}, "structure": {"cell": {"a": 10.749, "b": 7.357, "c": 6.59}, "sites": [["K", "8d", 0.1711, 0.0035, 0.0341], ["Gd", "4c", 0.0034, 0.25, 0.5665], ["F", "4c", 0.0111, 0.25, 0.9037], ["F", "4c", 0.17, 0.25, 0.3652], ["F", "4c", 0.303, 0.25, 0.8344], ["F", "8d", 0.079, 0.5343, 0.6493]], "relaxed_in": "r²SCAN", "starting_structure": "a calculated one from the Materials Project"}, "ground_state": {"method": "r²SCAN", "program": "dft", "energy_above_hull_meV_per_atom": 0, "magnetic_order": "antiferromagnetic", "kind_of_order_is_decided_in_this_method": false}, "notes_on_the_results": {"notes": ["Where the asymmetry is near 1, Vzz's sign and axis say little.", "The remaining notes are on the crystal's structure and ground state.", "The magnetic order is undecided, since the lowest states are too close to rank with confidence."]}, "run_times": {"this_property": ["r²SCAN single point with electric field gradients (32 atoms, 90 k-points, spin-polarised): 78 s on 16 vCPUs (AMD EPYC)."]}}